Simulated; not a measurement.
{"formula": "CeAuGe", "space_group": "P6_3mc", "property": "surface energy and work function", "of": {"face": "(1 0 -1 0)", "termination": "AuGe, with 2 Ce at 1.29 Å beneath it as cut"}, "method": {"name": "r²SCAN on a slab", "program": "dft"}, "notes": ["The slab is bare and stoichiometric. A learned potential (PET-OMat) chose its cut and starting positions, from which r²SCAN relaxed it.", "The values leave out spin–orbit coupling.", "The remaining notes are on the crystal's structure and ground state.", "r²SCAN leaves the 4f electron of trivalent Ce at the Fermi level, which can make an insulator a metal. A partly filled 4f shell has several states in r²SCAN, and a calculation can end in one that is up to 0.1 eV per atom above the lowest.", "r²SCAN can give a metal moments that are too large, or that the real one lacks, and can choose the wrong order."], "caution": "Some of these results are doubtful; see the notes after them.", "values": {"surface_energy_J_per_m2": null, "work_function_eV": null}, "structure": {"cell": {"a": 4.47, "c": 8.046}, "sites": [["Ce", "2a", 0, 0, 0], ["Au", "2b", "1/3", "2/3", 0.2355], ["Ge", "2b", "1/3", "2/3", 0.7744]], "relaxed_in": "r²SCAN", "starting_structure": "a measured one from the Crystallography Open Database", "slab": {"atoms": 24, "thickness_A": 15.5, "surface_cell": {"a": 4.47, "b": 8.05, "gamma": 90.0}}}, "ground_state": {"method": "r²SCAN", "program": "dft", "energy_above_hull_meV_per_atom": 0, "magnetic_order": "antiferromagnetic", "kind_of_order_is_decided_in_this_method": false}, "notes_on_the_results": {"notes": ["Those differ slightly, which adds to the error of any difference between the runs, and can by itself fail a check.", "The slab, or the cell that it's set against, may not have kept the crystal's state of spins and orbitals. So its figures are unreliable, and none is given as a value.", "The cut breaks 11.1 Au–Ge (2.60 Å), 11.1 Ce–Au (3.20 to 3.35 Å) and 11.1 Ce–Ge (3.16 to 3.40 Å) bonds per nm², for the two new faces together.", "The remaining notes are on the crystal's structure and ground state.", "The magnetic order is undecided, since the states that were compared may fill their orbitals differently.", "Spin–orbit coupling takes the ground state's density of states at the Fermi level from 0.08 to 0.22 per eV per atom."], "on_the_method": {"known_error": "None applies, since it gives no value."}}, "run_times": {"this_property": ["The learned potential PET-OMat, first guess at the structure, which DFT may not use (12 atoms): 10 s on 4 vCPUs (AMD EPYC).", "The learned potential PET-OMat, screening and relaxations of candidate slabs, 3 runs (at most 96 atoms): from 48 s (1 face) to 4.1 min (13 faces) on 16 vCPUs, summing to 5.9 min.", "r²SCAN relaxation in a fixed cell, with its SCF unconverged, 6 runs (spin-polarised, cell with vacuum): from 16 min (24 atoms, 45 k-points) to 2.7 h (48 atoms, 20 k-points) on 16 vCPUs (AMD EPYC), summing to 5.7 h.", "r²SCAN relaxation in a fixed cell, 4 runs (24 atoms, spin-polarised, cell with vacuum): from 64 min (45 k-points, 8 steps) to 1.8 h (36 k-points, 7 steps) on 32 vCPUs (AMD EPYC), summing to 5.3 h.", "r²SCAN single point, with its SCF unconverged, 3 runs (24 atoms, spin-polarised, cell with vacuum): from 47 min (91 k-points) to 52 min (65 k-points) on 16 vCPUs, summing to 2.5 h.", "r²SCAN single point, 3 runs (24 atoms, spin-polarised, cell with vacuum): from 47 min (65 k-points) to 87 min (91 k-points) on 32 vCPUs, summing to 3.4 h.", "r²SCAN single point (24 atoms, 91 k-points, spin-polarised, cell with vacuum): 41 min on 16 vCPUs (AMD EPYC).", "r²SCAN single point, 3 runs (12 atoms, spin-polarised): from 47 s (819 k-points) to 87 s (780 k-points) on 16 vCPUs (AMD EPYC), summing to 3.3 min.", "r²SCAN relaxation in a fixed cell, out of memory (48 atoms, 20 k-points, spin-polarised, cell with vacuum): 4 s on 32 vCPUs (AMD EPYC).", "Together these used 423 vCPU-hours.", "These runs were for 5 cuts of its faces together."]}}